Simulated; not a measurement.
{"formula": "Ba2MgS3", "space_group": "Pnma", "property": "infrared spectrum", "method": {"name": "r²SCAN+rVV10, from the harmonic vibrations at Γ and the Born charges, with the response to a field in r²SCAN", "program": "dft", "known_error": "In our tests of r²SCAN on 200 measured infrared and Raman lines of 41 crystals, half of the frequencies were within 1.6% and nine in ten within 7%, soft ones worst, but no intensity was compared with a measurement."}, "notes": ["By symmetry, the optical modes are 12Ag + 6B1g + 12B2g + 6B3g, seen in Raman spectra alone; 11B1u + 5B2u + 11B3u, seen in infrared spectra alone; and 6Au, seen in neither.", "Only a few kinds of bond are examined in naming a mode's motion, so it may also stretch others.", "The lines are at their harmonic, transverse frequencies. Stability away from Γ wasn't calculated. Intensities are areas, averaged over directions and for a mole of the formula as it's written. A relative one has the largest as 100, and is null where symmetry forbids the line. Brackets give the direction of the field that is absorbed. Only the main shares of the kinetic energy are given.", "The remaining notes are on the crystal's structure and ground state.", "The gap in r²SCAN+rVV10 is typically 20 to 30% too narrow, by our tests."], "caution": "Some of these results are doubtful; see the notes after them.", "values": {"infrared_active_lines": 27, "strongest_line_cm-1": 307, "its_intensity_km_per_mol": 360, "total_intensity_km_per_mol": 2223, "highest_polar_longitudinal_frequency_cm-1": 379, "lines": [{"frequency_cm-1": 39, "symmetry": "Ag", "relative_intensity": null, "raman_active": true, "kinetic_energy": "Ba 78%, S 18%"}, {"frequency_cm-1": 46, "symmetry": "Au", "relative_intensity": null, "raman_active": false, "kinetic_energy": "Ba 80%, S 17%"}, {"frequency_cm-1": 48, "symmetry": "B1g", "relative_intensity": null, "raman_active": true, "kinetic_energy": "Ba 74%, S 21%"}, {"frequency_cm-1": 52, "symmetry": "B1u (∥ c)", "relative_intensity": 0, "raman_active": false, "kinetic_energy": "Ba 79%, S 16%"}, {"frequency_cm-1": 65, "symmetry": "B3g", "relative_intensity": null, "raman_active": true, "kinetic_energy": "Ba 92%"}, {"frequency_cm-1": 67, "symmetry": "B1g", "relative_intensity": null, "raman_active": true, "kinetic_energy": "Ba 94%"}, {"frequency_cm-1": 69, "symmetry": "B2g", "relative_intensity": null, "raman_active": true, "kinetic_energy": "Ba 81%, S 16%"}, {"frequency_cm-1": 70, "symmetry": "B3u (∥ a)", "relative_intensity": 0, "raman_active": false, "kinetic_energy": "Ba 89%"}, {"frequency_cm-1": 70, "symmetry": "B2u (∥ b)", "relative_intensity": 0, "raman_active": false, "kinetic_energy": "Ba 90%"}, {"frequency_cm-1": 73, "symmetry": "Ag", "relative_intensity": null, "raman_active": true, "kinetic_energy": "Ba 94%"}, {"frequency_cm-1": 75, "symmetry": "Ag", "relative_intensity": null, "raman_active": true, "kinetic_energy": "Ba 86%"}, {"frequency_cm-1": 76, "symmetry": "B2g", "relative_intensity": null, "raman_active": true, "kinetic_energy": "Ba 95%"}, {"frequency_cm-1": 83, "symmetry": "B3u (∥ a)", "relative_intensity": 0, "raman_active": false, "kinetic_energy": "Ba 96%"}, {"frequency_cm-1": 87, "symmetry": "B3g", "relative_intensity": null, "raman_active": true, "kinetic_energy": "Ba 99%"}, {"frequency_cm-1": 88, "symmetry": "Au", "relative_intensity": null, "raman_active": false, "kinetic_energy": "Ba 100%"}, {"frequency_cm-1": 90, "symmetry": "B2g", "relative_intensity": null, "raman_active": true, "kinetic_energy": "Ba 78%"}, {"frequency_cm-1": 90, "symmetry": "B3u (∥ a)", "relative_intensity": 0, "raman_active": false, "kinetic_energy": "Ba 77%, S 18%"}, {"frequency_cm-1": 101, "symmetry": "Ag", "relative_intensity": null, "raman_active": true, "kinetic_energy": "Ba 80%"}, {"frequency_cm-1": 108, "symmetry": "B1u (∥ c)", "relative_intensity": 0, "raman_active": false, "kinetic_energy": "Ba 93%"}, {"frequency_cm-1": 111, "symmetry": "B1u (∥ c)", "relative_intensity": 2, "raman_active": false, "kinetic_energy": "Ba 89%"}, {"frequency_cm-1": 115, "symmetry": "B2g", "relative_intensity": null, "raman_active": true, "kinetic_energy": "Ba 90%"}, {"frequency_cm-1": 125, "symmetry": "B1u (∥ c)", "relative_intensity": 45, "raman_active": false, "kinetic_energy": "S 71%, Ba 26%"}, {"frequency_cm-1": 129, "symmetry": "Au", "relative_intensity": null, "raman_active": false, "kinetic_energy": "S 53%, Mg 34%"}, {"frequency_cm-1": 132, "symmetry": "B3u (∥ a)", "relative_intensity": 61, "raman_active": false, "kinetic_energy": "S 61%, Ba 30%"}, {"frequency_cm-1": 134, "symmetry": "B1u (∥ c)", "relative_intensity": 5, "raman_active": false, "kinetic_energy": "S 60%, Ba 22%, Mg 18%"}, {"frequency_cm-1": 135, "symmetry": "Ag", "relative_intensity": null, "raman_active": true, "kinetic_energy": "S 62%, Ba 23%"}, {"frequency_cm-1": 135, "symmetry": "B3g", "relative_intensity": null, "raman_active": true, "kinetic_energy": "S 59%, Mg 40%"}, {"frequency_cm-1": 135, "symmetry": "B2u (∥ b)", "relative_intensity": 29, "raman_active": false, "kinetic_energy": "S 46%, Mg 31%, Ba 24%"}, {"frequency_cm-1": 137, "symmetry": "B3u (∥ a)", "relative_intensity": 9, "raman_active": false, "kinetic_energy": "S 67%, Mg 18%, Ba 15%"}, {"frequency_cm-1": 137, "symmetry": "B2g", "relative_intensity": null, "raman_active": true, "kinetic_energy": "S 68%, Mg 17%"}, {"frequency_cm-1": 140, "symmetry": "Ag", "relative_intensity": null, "raman_active": true, "kinetic_energy": "S 68%, Ba 17%"}, {"frequency_cm-1": 141, "symmetry": "B1g", "relative_intensity": null, "raman_active": true, "kinetic_energy": "S 48%, Mg 34%, Ba 17%"}, {"frequency_cm-1": 150, "symmetry": "B2g", "relative_intensity": null, "raman_active": true, "kinetic_energy": "S 61%, Ba 22%, Mg 17%"}, {"frequency_cm-1": 168, "symmetry": "B2u (∥ b)", "relative_intensity": 3, "raman_active": false, "kinetic_energy": "S 90%"}, {"frequency_cm-1": 170, "symmetry": "B3u (∥ a)", "relative_intensity": 0, "raman_active": false, "kinetic_energy": "S 84%"}, {"frequency_cm-1": 171, "symmetry": "B1g", "relative_intensity": null, "raman_active": true, "kinetic_energy": "S 90%"}, {"frequency_cm-1": 172, "symmetry": "B1u (∥ c)", "relative_intensity": 29, "raman_active": false, "kinetic_energy": "S 72%, Ba 16%"}, {"frequency_cm-1": 176, "symmetry": "Au", "relative_intensity": null, "raman_active": false, "kinetic_energy": "S 95%"}, {"frequency_cm-1": 177, "symmetry": "B3g", "relative_intensity": null, "raman_active": true, "kinetic_energy": "S 97%"}, {"frequency_cm-1": 180, "symmetry": "B2g", "relative_intensity": null, "raman_active": true, "kinetic_energy": "S 69%, Mg 24%"}, {"frequency_cm-1": 184, "symmetry": "Au", "relative_intensity": null, "raman_active": false, "kinetic_energy": "S 91%"}, {"frequency_cm-1": 184, "symmetry": "B2u (∥ b)", "relative_intensity": 85, "raman_active": false, "kinetic_energy": "S 88%"}, {"frequency_cm-1": 188, "symmetry": "B1g", "relative_intensity": null, "raman_active": true, "kinetic_energy": "S 88%"}, {"frequency_cm-1": 188, "symmetry": "B3g", "relative_intensity": null, "raman_active": true, "kinetic_energy": "S 90%"}, {"frequency_cm-1": 189, "symmetry": "Ag", "relative_intensity": null, "raman_active": true, "kinetic_energy": "S 82%"}, {"frequency_cm-1": 192, "symmetry": "Ag", "relative_intensity": null, "raman_active": true, "kinetic_energy": "S 88%"}, {"frequency_cm-1": 193, "symmetry": "B3u (∥ a)", "relative_intensity": 40, "raman_active": false, "kinetic_energy": "S 88%"}, {"frequency_cm-1": 208, "symmetry": "B1u (∥ c)", "relative_intensity": 28, "raman_active": false, "kinetic_energy": "S 82%, Mg 16%"}, {"frequency_cm-1": 209, "symmetry": "B2g", "relative_intensity": null, "raman_active": true, "kinetic_energy": "S 91%"}, {"frequency_cm-1": 210, "symmetry": "Ag", "relative_intensity": null, "raman_active": true, "kinetic_energy": "S 94%"}, {"frequency_cm-1": 230, "symmetry": "B2g", "relative_intensity": null, "raman_active": true, "kinetic_energy": "S 96%"}, {"frequency_cm-1": 239, "symmetry": "B1u (∥ c)", "relative_intensity": 13, "raman_active": false, "kinetic_energy": "S 95%"}, {"frequency_cm-1": 243, "symmetry": "B3u (∥ a)", "relative_intensity": 2, "raman_active": false, "kinetic_energy": "S 91%"}, {"frequency_cm-1": 263, "symmetry": "B1u (∥ c)", "relative_intensity": 1, "raman_active": false, "kinetic_energy": "S 92%"}, {"frequency_cm-1": 265, "symmetry": "Ag", "relative_intensity": null, "raman_active": true, "kinetic_energy": "S 90%"}, {"frequency_cm-1": 267, "symmetry": "B2g", "relative_intensity": null, "raman_active": true, "kinetic_energy": "S 92%"}, {"frequency_cm-1": 270, "symmetry": "B3u (∥ a)", "relative_intensity": 10, "raman_active": false, "kinetic_energy": "S 84%"}, {"frequency_cm-1": 306, "symmetry": "Au", "relative_intensity": null, "raman_active": false, "kinetic_energy": "Mg 57%, S 43%", "motion": "stretches Mg–S"}, {"frequency_cm-1": 307, "symmetry": "B2u (∥ b)", "relative_intensity": 100, "raman_active": false, "kinetic_energy": "Mg 57%, S 43%", "motion": "stretches Mg–S"}, {"frequency_cm-1": 311, "symmetry": "B3g", "relative_intensity": null, "raman_active": true, "kinetic_energy": "Mg 54%, S 46%", "motion": "stretches Mg–S"}, {"frequency_cm-1": 311, "symmetry": "B1g", "relative_intensity": null, "raman_active": true, "kinetic_energy": "Mg 54%, S 46%", "motion": "stretches Mg–S"}, {"frequency_cm-1": 325, "symmetry": "B3u (∥ a)", "relative_intensity": 6, "raman_active": false, "kinetic_energy": "Mg 63%, S 37%", "motion": "stretches Mg–S"}, {"frequency_cm-1": 326, "symmetry": "Ag", "relative_intensity": null, "raman_active": true, "kinetic_energy": "Mg 65%, S 35%", "motion": "stretches Mg–S"}, {"frequency_cm-1": 331, "symmetry": "B1u (∥ c)", "relative_intensity": 75, "raman_active": false, "kinetic_energy": "Mg 56%, S 43%", "motion": "stretches Mg–S"}, {"frequency_cm-1": 344, "symmetry": "B1u (∥ c)", "relative_intensity": 2, "raman_active": false, "kinetic_energy": "Mg 68%, S 32%", "motion": "stretches Mg–S"}, {"frequency_cm-1": 345, "symmetry": "B3u (∥ a)", "relative_intensity": 70, "raman_active": false, "kinetic_energy": "Mg 67%, S 32%", "motion": "stretches Mg–S"}, {"frequency_cm-1": 358, "symmetry": "B2g", "relative_intensity": null, "raman_active": true, "kinetic_energy": "Mg 62%, S 37%", "motion": "stretches Mg–S"}, {"frequency_cm-1": 358, "symmetry": "Ag", "relative_intensity": null, "raman_active": true, "kinetic_energy": "Mg 62%, S 36%", "motion": "stretches Mg–S"}, {"frequency_cm-1": 368, "symmetry": "B2g", "relative_intensity": null, "raman_active": true, "kinetic_energy": "Mg 52%, S 46%", "motion": "stretches Mg–S"}]}, "structure": {"cell": {"a": 8.872, "b": 4.317, "c": 17.153}, "sites": [["Ba", "4c", 0.0823, 0.25, 0.2136], ["Ba", "4c", 0.2335, 0.25, 0.9547], ["Mg", "4c", 0.1233, 0.25, 0.6306], ["S", "4c", 0.0043, 0.25, 0.4011], ["S", "4c", 0.1785, 0.25, 0.7705], ["S", "4c", 0.3722, 0.25, 0.5722]], "relaxed_in": "r²SCAN+rVV10", "starting_structure": "a calculated one from the Open Quantum Materials Database"}, "ground_state": {"method": "r²SCAN+rVV10", "program": "dft", "energy_above_hull_meV_per_atom": 0, "magnetic_order": "none"}, "notes_on_the_results": {"notes": ["The second strongest line, at 184 cm⁻¹, is 85% as strong as the strongest, so a small error could make them change places.", "The Born charges, as means over directions and each element's atoms, are 2.57 for Ba, 1.88 for Mg and −2.34 for S.", "The remaining notes are on the crystal's structure and ground state.", "An estimate puts this formula's other structure higher. It rests on a stored DFT result in the DFT code's r²SCAN, shifted by a fit to the scale of the DFT code's r²SCAN+rVV10. Only the shift depends on a structure that a learned potential relaxed."]}, "run_times": {"this_property": ["r²SCAN+rVV10 finite-difference Γ-point phonons with their ground state (24 atoms, 30 k-points): 91 s on 16 vCPUs (AMD EPYC).", "r²SCAN DFPT permittivity and Born charges with their ground state (24 atoms, 30 k-points, further k-points of its own for the field's response): 38 s on 16 vCPUs (AMD EPYC).", "Together these used 34 vCPU-minutes."]}}